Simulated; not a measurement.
{"formula": "SiC", "space_group": "F-43m", "property": "a dopant's or impurity's charge states, levels and formation energy", "of": {"defect": "Sn on C's site"}, "series": ["Guests on C's site in SiC (F-43m)", "Sn on C's site in different crystals"], "results": {"r²SCAN": {"method": {"name": "r²SCAN supercell at one k-point, searched from several starting structures in PBEsol, corrected for its size, and set against HSE06's band edges, with the energies of the states that are stable or nearly so from a larger supercell of 144 atoms", "program": "VASP 6.6.1 for the supercells and the alignment of the band edges, and our DFT code for the host's permittivities, gap in HSE06 and competing phases, with our own scripts for the search, the relaxations and the size correction", "known_error": "As it's run here, against 16 measured levels of s and p elements on a site (12 in Si or Ge), this method was 0.09 eV off on average, or 7% of the gap (34% at worst), where guessing mid-gap is 31% off. That passed our mark. It gave no value for 2 more. The tests of the method as it's run here weren't blind: the calculation, and our rules for which values count, were refined after results on those cases had been seen, though nothing was fitted to them. Formation energies were checked only for 8 interstitial 3d metals in Si, and were 0.43 eV (16%) from measured ones on average, and mostly too low.", "formation_energies": "They are VASP's, all lowered by 0.03 eV, which is our DFT code's difference from it on single points at a charge of +1, each with its own elements. That is because VASP's PAW files here are lighter."}, "values": {"host_band_gap_in_HSE06_eV": 2.23, "stable_charges": [3, 2, 1, 0], "transition_levels": [{"charges": "+3/+2", "above_valence_band_eV": 0.32, "below_conduction_band_eV": 1.91}, {"charges": "+2/+1", "above_valence_band_eV": 0.68, "below_conduction_band_eV": 1.55}, {"charges": "+1/0", "above_valence_band_eV": 1.11, "below_conduction_band_eV": 1.11}], "formation_energy_with_fermi_level_at_valence_band_top_eV": {"+4": 6.03, "+3": 5.73, "+2": 6.05, "+1": 6.73, "0": 7.84}, "formation_energy_with_fermi_level_in_mid_gap_eV": 7.84, "growth_for_these_energies": {"favours_the_defect": "most", "chemical_potentials_from_elements_at_0_K_eV": {"Sn": 0.0, "C": -0.59}, "in_equilibrium_with": ["elemental Si", "elemental Sn"]}, "unpaired_electrons": {"+3": null, "+2": null, "+1": 1, "0": 0}, "capture_of_a_carrier": {"charge_before": 0, "captures": "hole", "zero_phonon_line_eV": 1.12, "relaxation_energy_eV": 0.31, "mean_phonon_energy_meV": 79, "huang_rhys_factor": 4.0, "classical_barrier_to_nonradiative_capture_eV": 0.52, "emission_peak_if_radiative_eV": 0.8, "emission_width_at_300_K_eV": 0.39}}, "bader_charges": {"method": "Bader's partition of r²SCAN's density in our DFT code, on VASP's structures and spins, in units of e. They are usually much smaller than formal charges.", "doubt": "For this defect, or for many in silicon, our DFT code warned of the partition, or left some electrons in basins without a nucleus. So all these charges may be far off.", "by_the_cell's_charge": {"+3": {"guest": -0.25, "atom_that_it_replaces": -2.89, "nearest_neighbours": [{"element": "Si", "count": 4, "mean_charge": 2.55, "in_the_perfect_crystal": 2.89}]}, "+2": {"guest": -0.65, "atom_that_it_replaces": -2.89, "nearest_neighbours": [{"element": "Si", "count": 4, "mean_charge": 2.54, "in_the_perfect_crystal": 2.89}]}, "+1": {"guest": -1.04, "atom_that_it_replaces": -2.89, "nearest_neighbours": [{"element": "Si", "count": 4, "mean_charge": 2.53, "in_the_perfect_crystal": 2.89}]}, "0": {"guest": -1.37, "atom_that_it_replaces": -2.89, "nearest_neighbours": [{"element": "Si", "count": 4, "mean_charge": 2.5, "in_the_perfect_crystal": 2.89}]}}}, "second_code": {"method": "Our DFT code repeated the stable states in r²SCAN as single points on VASP's structures and spins, with its own PAW files and its own energies of the elements. It then searched each for a lower electronic state, with the spin free and the atoms held. The structures, the band edges, any change in a larger supercell and any hydrogen-like estimate are taken from the first calculation, so those aren't checked.", "levels_above_valence_band": {"(+3/+2)": {"VASP_eV": 0.32, "dft_eV": 0.34, "difference_as_percent_of_the_gap": 0.9}, "(+2/+1)": {"VASP_eV": 0.68, "dft_eV": 0.69, "difference_as_percent_of_the_gap": 0.3}, "(+1/0)": {"VASP_eV": 1.11, "dft_eV": 1.12, "difference_as_percent_of_the_gap": 0.3}}, "formation_energy_from_the_elements_in_mid_gap": {"VASP_eV": 8.46, "dft_eV": 8.43, "difference_as_percent": -0.3}, "search_by_charge": {"+3": "It found no state more than 0.05 eV lower.", "+2": "It found no state more than 0.05 eV lower.", "+1": "It found no state more than 0.05 eV lower.", "0": "It found no state more than 0.05 eV lower."}}, "g0w0": {"method": "Our DFT code ran G₀W₀ from r²SCAN, without spin–orbit coupling, on the host's own cell, with a k-mesh of 6×6×6, and on the defect's closed shells, with the supercell's 72 sites and one k-point. A closed shell's quasiparticle gives the level with the atoms held, and our own code corrects that for the cell's size, taking its charge as a point. VASP's energy of the relaxation that follows is added where an electron leaves, and subtracted where one arrives. A level that takes several electrons at once is the mean of its steps. These levels weren't converged in the cell's size or checked against measurements, and a d or f level can depend strongly on the functional from which G₀W₀ starts.", "host's_gap_eV": 2.59, "levels": {"(+1/0)": {"r²SCAN's_level_as_percent_of_HSE06's_gap": 50, "G₀W₀'s_level_above_its_valence_band_eV": 1.05, "as_percent_of_its_gap": 40, "steps": [{"from_charge": 0, "to_charge": 1, "G₀W₀'s_level_with_the_atoms_held_eV": 0.79, "r²SCAN's_relaxation_energy_eV": 0.31, "change_in_a_larger_supercell_eV": -0.05}]}}}}, "HSE06": {"method": {"name": "HSE06 supercell at one k-point, with the atoms relaxed from where r²SCAN left them after a search in PBEsol, and corrected for its size, with r²SCAN's changes of energy in a larger supercell of 144 atoms", "program": "Our DFT code, after the semilocal runs in VASP 6.6.1, with our own scripts for the search, the relaxations and the size correction", "known_error": "As it's run here, against 18 measured levels of s and p elements on a site (13 in Si or Ge), this method was 0.08 eV off on average, or 9% of the gap (36% at worst), and mostly too high, where guessing mid-gap is 32% off. That passed our mark. The tests of the method as it's run here weren't blind: the calculation, and our rules for which values count, were refined after results on those cases had been seen, though nothing was fitted to them."}, "values": {"host_band_gap_eV": 2.23, "stable_charges": [3, 2, 1, 0], "transition_levels": [{"charges": "+3/+2", "above_valence_band_eV": 0.17, "below_conduction_band_eV": 2.06}, {"charges": "+2/+1", "above_valence_band_eV": 0.49, "below_conduction_band_eV": 1.74}, {"charges": "+1/0", "above_valence_band_eV": 0.93, "below_conduction_band_eV": 1.3}], "capture_of_a_carrier": {"charge_before": 1, "captures": "electron", "zero_phonon_line_eV": 1.3, "relaxation_energy_eV": 0.39, "mean_phonon_energy_meV": 81, "huang_rhys_factor": 4.8, "classical_barrier_to_nonradiative_capture_eV": 0.53, "emission_peak_if_radiative_eV": 0.91, "emission_width_at_300_K_eV": 0.44}}}, "DD-RSH-CAM": {"method": {"name": "DD-RSH-CAM supercell at one k-point, with the atoms relaxed from where r²SCAN left them after a search in PBEsol, and corrected for its size, with r²SCAN's changes of energy in a larger supercell of 144 atoms", "program": "Our DFT code, after the semilocal runs in VASP 6.6.1, with our own scripts for the search, the relaxations and the size correction", "known_error": "As it's run here, against 16 measured levels of s and p elements on a site (13 in Si or Ge), this method was 0.10 eV off on average, or 10% of the gap (42% at worst), and mostly too high, where guessing mid-gap is 31% off. That passed our mark. It gave no value for 2 more. The tests of the method as it's run here weren't blind: the calculation, and our rules for which values count, were refined after results on those cases had been seen, though nothing was fitted to them."}, "values": {"host_band_gap_eV": 2.44, "stable_charges": [3, 2, 1, 0], "transition_levels": [{"charges": "+3/+2", "above_valence_band_eV": 0.34, "below_conduction_band_eV": 2.1}, {"charges": "+2/+1", "above_valence_band_eV": 0.66, "below_conduction_band_eV": 1.78}, {"charges": "+1/0", "above_valence_band_eV": 1.11, "below_conduction_band_eV": 1.34}], "capture_of_a_carrier": {"charge_before": 1, "captures": "electron", "zero_phonon_line_eV": 1.34, "relaxation_energy_eV": 0.38, "mean_phonon_energy_meV": 81, "huang_rhys_factor": 4.7, "classical_barrier_to_nonradiative_capture_eV": 0.61, "emission_peak_if_radiative_eV": 0.96, "emission_width_at_300_K_eV": 0.43}}}}, "agreement": "The functionals r²SCAN, HSE06 and DD-RSH-CAM agree that this defect can turn positive (a donor level), and that it is stable at a charge of +3, +2, +1 and 0. A level counts here however deep it is, and needn't dope the crystal. Of the levels that can be compared, (+2/+1) differs most: r²SCAN, HSE06 and DD-RSH-CAM put it 30%, 22% and 27% of the way up their gaps, and differ by 8% of the gap. These results aren't independent: the hybrids start from r²SCAN's structures and spins, or from each other's, and try no other charge, and r²SCAN takes HSE06's band edges.", "formation_energy_from_the_elements_in_mid_gap": {"about": "The guest comes from its element at 0 K, and any atom that it replaces returns to its own, so no compound limits their chemical potentials. The Fermi level is in the middle of HSE06's gap, and each method has its own lowest charge there. The elements have r²SCAN's structures and magnetic orders in each method, but for weak moments and moves worth under 0.05 eV, and any change that r²SCAN found in a larger supercell is added in each. Unless it's noted otherwise, the r²SCAN and rev-vdW-DF2 values are VASP's, shifted by our DFT code's difference from it on single points in r²SCAN. The HSE06 value comes from the same code and supercells as its levels, with no dispersion forces. The rev-vdW-DF2 value comes from single points in VASP on r²SCAN's structures and spins, at each charge within 0.5 eV of the lowest in r²SCAN. HSE06's and rev-vdW-DF2's formation energies haven't been checked against measurements. The charge in mid-gap is +1 in r²SCAN, 0 in HSE06, 0 in rev-vdW-DF2.", "r²SCAN": {"program": "VASP, shifted towards our DFT code", "charge": 1, "energy_eV": 8.43}, "HSE06": {"program": "our DFT code", "charge": 0, "energy_eV": 8.15, "by_charge_with_fermi_level_at_valence_band_top_eV": {"+3": 6.57, "+2": 6.74, "+1": 7.22, "0": 8.15}}, "rev-vdW-DF2": {"program": "VASP, shifted towards our DFT code", "charge": 0, "energy_eV": 8.03}, "agreement": {"on_the_sign": "they agree", "spread_eV": 0.4, "spread_as_percent_of_the_mean_size": 5}}, "explaining_quantities": {"about": "These are for the first supercell, and the charges that came out stable, except those whose energy is only an estimate. Each functional relaxes from the last one's structure, and stops once it's predicted to gain under 8 meV more (16 in r²SCAN, after its first step), so distances may be a few hundredths of an Å off its own minimum, or still the last one's. One k-point can split bonds that should be equal, by as much as 6% for a soft centre in a narrow gap, and so a splitting of that size doesn't show a real distortion. A guest's move off its site may be false too. Orbitals are Kohn–Sham ones at the supercell's one k-point, which misses the band edges, and count from that functional's own valence-band top with no correction for the cell's charge, so they aren't transition levels. The nearest atoms needn't all be bonded.", "host_band_edges_on_r²SCAN's_structure_with_the_mean_potentials_aligned": {"r²SCAN": {"valence_band_top_eV": 0.0, "conduction_band_bottom_eV": 1.72}, "HSE06": {"valence_band_top_eV": -0.49, "conduction_band_bottom_eV": 1.74}}, "host_static_permittivity_in_r²SCAN_principal_values": [9.9, 9.9, 9.9], "r²SCAN": {"moments_and_shares": "within VASP's atomic spheres", "nearest_atoms_of_the_replaced_atom_Å": {"Si": [1.89, 1.89, 1.89, 1.89]}, "by_charge": {"+3": {"is_settled": false, "nearest_atoms_Å": {"Si": [2.37, 2.37, 2.37, 2.38]}, "guest_off_its_site_Å": 0.01, "largest_move_of_a_host_atom_Å": 0.49, "the_cell's_moment_μB": 3, "moment_on_the_guest_μB": 0.74, "highest_filled_orbital": {"eV": 0.18, "percent_on_the_guest": 27}, "lowest_empty_orbital": {"eV": 0.73, "percent_on_the_guest": 36}}, "+2": {"is_settled": false, "nearest_atoms_Å": {"Si": [2.32, 2.32, 2.36, 2.36]}, "guest_off_its_site_Å": 0.03, "largest_move_of_a_host_atom_Å": 0.46, "the_cell's_moment_μB": 2, "moment_on_the_guest_μB": 0.49, "highest_filled_orbital": {"eV": 0.38, "percent_on_the_guest": 35}, "lowest_empty_orbital": {"eV": 0.88, "percent_on_the_guest": 37}}, "+1": {"nearest_atoms_Å": {"Si": [2.3, 2.3, 2.3, 2.35]}, "guest_off_its_site_Å": 0.04, "largest_move_of_a_host_atom_Å": 0.43, "the_cell's_moment_μB": 1, "moment_on_the_guest_μB": 0.24, "highest_filled_orbital": {"eV": 0.56, "percent_on_the_guest": 35}, "lowest_empty_orbital": {"eV": 1.04, "percent_on_the_guest": 36}}, "0": {"nearest_atoms_Å": {"Si": [2.28, 2.28, 2.28, 2.28]}, "guest_off_its_site_Å": 0.01, "largest_move_of_a_host_atom_Å": 0.4, "the_cell's_moment_μB": 0, "highest_filled_orbital": {"eV": 0.72, "percent_on_the_guest": 35}, "lowest_empty_orbital": {"eV": 2.31, "percent_on_the_guest": 10}}}}, "HSE06": {"moments_and_shares": "Hirshfeld's and Voronoi's, in our DFT code", "nearest_atoms_of_the_replaced_atom_Å": {"Si": [1.89, 1.89, 1.89, 1.89]}, "by_charge": {"+3": {"nearest_atoms_Å": {"Si": [2.38, 2.38, 2.39, 2.39]}, "guest_off_its_site_Å": 0.01, "largest_move_of_a_host_atom_Å": 0.5, "the_cell's_moment_μB": 3, "moment_on_the_guest_μB": 0.78, "highest_filled_orbital": {"eV": 0.25, "percent_on_the_guest": 17}, "lowest_empty_orbital": {"eV": 1.3, "percent_on_the_guest": 21}}, "+2": {"nearest_atoms_Å": {"Si": [2.32, 2.32, 2.38, 2.38]}, "guest_off_its_site_Å": 0.04, "largest_move_of_a_host_atom_Å": 0.48, "the_cell's_moment_μB": 2, "moment_on_the_guest_μB": 0.52, "highest_filled_orbital": {"eV": 0.47, "percent_on_the_guest": 21}, "lowest_empty_orbital": {"eV": 1.43, "percent_on_the_guest": 23}}, "+1": {"nearest_atoms_Å": {"Si": [2.3, 2.3, 2.3, 2.37]}, "guest_off_its_site_Å": 0.05, "largest_move_of_a_host_atom_Å": 0.44, "the_cell's_moment_μB": 1, "moment_on_the_guest_μB": 0.25, "highest_filled_orbital": {"eV": 0.6, "percent_on_the_guest": 20}, "lowest_empty_orbital": {"eV": 1.61, "percent_on_the_guest": 22}}, "0": {"no_atom_moved_in_this_functional": true, "nearest_atoms_Å": {"Si": [2.28, 2.28, 2.28, 2.28]}, "guest_off_its_site_Å": 0.01, "largest_move_of_a_host_atom_Å": 0.4, "the_cell's_moment_μB": 0, "highest_filled_orbital": {"eV": 0.76, "percent_on_the_guest": 20}, "lowest_empty_orbital": {"eV": 2.85, "percent_on_the_guest": 3}}}}, "DD-RSH-CAM": {"moments_and_shares": "Hirshfeld's and Voronoi's, in our DFT code", "nearest_atoms_of_the_replaced_atom_Å": {"Si": [1.89, 1.89, 1.89, 1.89]}, "by_charge": {"+3": {"nearest_atoms_Å": {"Si": [2.38, 2.39, 2.39, 2.39]}, "guest_off_its_site_Å": 0.01, "largest_move_of_a_host_atom_Å": 0.5, "the_cell's_moment_μB": 3, "moment_on_the_guest_μB": 0.78, "highest_filled_orbital": {"eV": 0.28, "percent_on_the_guest": 18}, "lowest_empty_orbital": {"eV": 1.6, "percent_on_the_guest": 21}}, "+2": {"nearest_atoms_Å": {"Si": [2.33, 2.33, 2.38, 2.38]}, "guest_off_its_site_Å": 0.04, "largest_move_of_a_host_atom_Å": 0.48, "the_cell's_moment_μB": 2, "moment_on_the_guest_μB": 0.52, "highest_filled_orbital": {"eV": 0.5, "percent_on_the_guest": 21}, "lowest_empty_orbital": {"eV": 1.74, "percent_on_the_guest": 22}}, "+1": {"nearest_atoms_Å": {"Si": [2.3, 2.3, 2.31, 2.38]}, "guest_off_its_site_Å": 0.05, "largest_move_of_a_host_atom_Å": 0.44, "the_cell's_moment_μB": 1, "moment_on_the_guest_μB": 0.25, "highest_filled_orbital": {"eV": 0.63, "percent_on_the_guest": 21}, "lowest_empty_orbital": {"eV": 1.92, "percent_on_the_guest": 21}}, "0": {"nearest_atoms_Å": {"Si": [2.3, 2.3, 2.3, 2.3]}, "guest_off_its_site_Å": 0.0, "largest_move_of_a_host_atom_Å": 0.42, "the_cell's_moment_μB": 0, "highest_filled_orbital": {"eV": 0.82, "percent_on_the_guest": 21}, "lowest_empty_orbital": {"eV": 3.07, "percent_on_the_guest": 3}}}}}, "structure": {"host": {"relaxed_in": "r²SCAN", "relaxed_by": "our DFT code", "cell": {"a": 4.357}, "sites": [["Si", "4a", 0, 0, 0], ["C", "4c", 0.25, 0.25, 0.25]], "starting_structure": "a measured one from the Crystallography Open Database"}, "defect_in_r²SCAN": {"supercell_vectors_Å": [[0.0, -4.357, 8.713], [8.713, 0.0, 4.357], [-4.357, 8.713, 0.0]], "the_16_nearest_atoms_from_the_guest_by_charge_Å": {"+3, not settled": [["Si", 1.37, -1.36, 1.37], ["Si", -1.37, -1.36, -1.37], ["Si", -1.37, 1.38, 1.36], ["Si", 1.36, 1.38, -1.37], ["C", -2.23, -2.22, 0.01], ["C", -2.22, 0.0, 2.23], ["C", 2.22, 0.0, -2.23], ["C", -0.01, -2.22, 2.23], ["C", 0.0, -2.23, -2.23], ["C", 2.23, -2.23, -0.01], ["C", 0.01, 2.24, 2.22], ["C", 2.23, 0.01, 2.23], ["C", 2.23, 2.23, 0.0], ["C", -2.23, 2.24, -0.01], ["C", -0.01, 2.24, -2.24], ["C", -2.24, 0.01, -2.24]], "+2, not settled": [["Si", 1.36, 1.28, -1.37], ["Si", -1.37, 1.29, 1.36], ["Si", -1.36, -1.38, -1.35], ["Si", 1.35, -1.39, 1.35], ["C", 0.0, 2.2, 2.23], ["C", 2.24, 2.2, 0.0], ["C", 2.23, -0.02, 2.22], ["C", 0.0, 2.2, -2.25], ["C", -2.25, 2.21, 0.0], ["C", -2.24, -0.02, -2.23], ["C", 0.0, -2.26, -2.22], ["C", -0.02, -2.26, 2.23], ["C", -2.24, -2.25, 0.01], ["C", 2.23, -2.27, -0.02], ["C", 2.26, -0.04, -2.27], ["C", -2.27, -0.03, 2.27]], "+1": [["Si", 1.29, 1.3, -1.39], ["Si", 1.3, -1.37, 1.31], ["Si", -1.39, 1.3, 1.29], ["Si", -1.38, -1.33, -1.36], ["C", -0.02, 2.21, 2.2], ["C", 2.21, 2.21, -0.03], ["C", 2.23, -0.02, 2.23], ["C", -0.03, -2.24, -2.24], ["C", -2.26, -2.23, -0.01], ["C", 2.23, -0.03, -2.29], ["C", 2.23, -2.29, -0.03], ["C", -0.03, -2.28, 2.25], ["C", -2.28, -0.01, 2.24], ["C", -0.03, 2.24, -2.3], ["C", -2.29, 2.25, -0.03], ["C", -2.28, 0.0, -2.27]], "0": [["Si", -1.32, -1.31, -1.32], ["Si", 1.31, 1.32, -1.32], ["Si", 1.32, -1.32, 1.32], ["Si", -1.31, 1.33, 1.31], ["C", 2.24, 0.0, -2.26], ["C", -2.24, 0.01, 2.26], ["C", -2.26, -2.25, 0.0], ["C", -0.01, -2.26, -2.25], ["C", 0.01, 2.26, 2.25], ["C", 2.26, 2.25, -0.01], ["C", 2.25, -2.26, 0.0], ["C", 2.26, 0.0, 2.25], ["C", 0.0, -2.25, 2.26], ["C", -2.26, 2.27, 0.0], ["C", 0.0, 2.26, -2.27], ["C", -2.27, 0.0, -2.26]]}}}, "notes": {"on all the methods": ["Charges from +4 to −2 were calculated, in a supercell of 72 atoms whose images lie 9.7 Å apart. There, at one mean-value k-point, away from Γ, VASP relaxed 50 defect structures with PBEsol, and then, with r²SCAN, the best at each charge that the defect held. A relaxation stops, often at its first step in the second functional, once it is predicted to gain under 4 meV more in the first or 8 meV in the second (16 after its first step), and that gain is counted. One that runs out of steps may have up to 50 meV left. The size correction (after Kumagai and Oba) uses a static permittivity of 9.9. Of the structures in PBEsol, 28 began from random distortions, at charges of +4, +3, +2, +1 and 0. Where PBEsol left other forms near the best there, the lowest few were relaxed in r²SCAN too. That stage found no clearly lower state that is counted.", "An electron that might trap itself beside it wasn't sought.", "Only the nearest neighbours are listed, so longer bonds may be left out.", "Every value leaves out spin–orbit coupling, which in r²SCAN hardly changes the host's gap.", "The host was relaxed with its symmetry kept. On a coarser k-mesh that both codes took, VASP's gap with the supercell's PAW files differs from our DFT code's in HSE06 by +0.004 eV (+0.2%), and in DD-RSH-CAM by +0.025 eV (+1.0%).", "DD-RSH-CAM's share of exact exchange comes from the electronic permittivity in r²SCAN, and wasn't made self-consistent. Fitted to the screening in the random-phase approximation on r²SCAN's bands, its inverse range is 1.45 Å⁻¹.", "The search can still miss a lower structure. In 91 settled defects of a random sample, twelve further random starting structures at each charge that they held lowered the least energy at some Fermi level by over 0.1 eV in 11, in r²SCAN's first supercell. The median of those falls was 0.4 eV (17% of the gap), and the largest 1.9 eV. Counting unstable charges too, 27 of 424 states fell by over 0.1 eV. This record's values include no such further random structures.", "To scale any error here, 0.1 eV is 4.5% of this crystal's gap in HSE06. The tests and other runs of ours that the methods' notes cite mostly used earlier builds of the programs."], "on r²SCAN": ["Aligned by the mean electrostatic potential, HSE06's valence-band top lies 0.49 eV below r²SCAN's, and its conduction-band bottom 0.01 eV above r²SCAN's, whose gap is 1.72 eV with the supercell's settings. Unless it is said below, a deep level stays put while those edges move, so its depth changes by that edge's shift.", "With r²SCAN, VASP also relaxed the states that are stable or nearly so in a larger supercell, of 144 atoms whose images lie 12.7 Å apart, and corrected them likewise. That changed their energies by −0.27 eV at +3, −0.11 eV at +2, −0.06 eV at +1, −0.06 eV at +1 with the hole trapped and −0.12 eV at 0. The results include those changes, while the structures and the relaxation that follows a capture are the first cell's. Any other charge takes the change of the nearest one that was repeated without a trapped carrier. Counting from the valence-band top, the first cell alone gave (+3/+2) at 0.16 eV; (+2/+1) at 0.64 eV; (+1/0) at 1.17 eV. A still larger cell might move (+3/+2) by up to as much again, either way.", "At a charge of 0, it has 4 Si at 2.28 Å, where C had 4 Si at 1.89 Å. At a charge of +1, with one unpaired electron and 36% of the atoms' spin on one Sn, it has 4 Si at 2.30 to 2.35 Å, where C had 4 Si at 1.89 Å. At a charge of +2, with two unpaired electrons and 37% of the atoms' spin on one Sn, it has 4 Si at 2.32 to 2.36 Å, where C had 4 Si at 1.89 Å. At a charge of +3, with three unpaired electrons and 37% of the atoms' spin on one Sn, it has 4 Si at 2.37 Å, where C had 4 Si at 1.89 Å.", "At a charge of 0 the defect can capture a hole from the valence-band top, which frees 1.12 eV. The atoms then move, by 0.8 amu^½ Å in mass-weighted distance, and give 0.31 eV to phonons, so the emission peaks at 0.80 eV. Of that relaxation, 0.10 eV is the correction for the cell's size, mostly for the ions' polarisation beyond it. The motion and its forces are only those within the cell. By the forces that set off that motion, the phonons' mean energy is 79 meV, and so the Huang–Rhys factor is 4.0. That makes the band 0.37 eV wide at half its height in the cold, and 0.39 eV at 300 K. The two states' parabolas cross 0.52 eV up, which is the classical barrier to capture without light. Any error in HSE06's gap passes into these energies. Stiff modes rule the phonons' mean energy, so the Huang–Rhys factor is a lower bound. In our tests of an earlier version of this method in GaN, emission peaks were 0.15 to 0.9 eV too low, or 4 to 26% of its gap.", "The spin isn't settled, since in the first supercell, with one unpaired electron the charge of +3 lies only about 0.03 eV higher than with three; and with no unpaired electrons the charge of +2 lies only about 0.03 eV higher than with two.", "The supercell's shape and volume were held, and the strain around this Sn reaches its images, so the formation energies may be too high or too low.", "At a charge of +4, where it isn't stable, the last carriers may be the band's own, which only so small a cell holds near the defect. The size correction reaches 4.2 eV in the first supercell, so the energy at a charge of +4 and +3 is less sure. The level (+3/+2) lies inside r²SCAN's own valence band, and would leave the gap if it moved with that edge to HSE06's.", "The chemical potentials rest on energies at 0 K in r²SCAN, by our DFT code, of the elements, the host and any competing phases, each relaxed within its symmetry and searched for lower magnetic states in small cells. Those phases were picked from lists of known and predicted crystals by earlier calculations and learned potentials' estimates, so one may have been missed. Unmeasured cells that seem to be only the host with a little of the guest weren't counted."], "on HSE06": ["Our DFT code then relaxed the perfect cell and nine of the defect's structures in HSE06, on the same lattice. The perfect cell's atoms hardly moved. The valence-band top is the perfect cell's highest level, moved by HSE06's step from its k-point to the true top, and the gap of 2.2 eV is HSE06's by our DFT code.", "At each structure's end our DFT code searched for a lower electronic state, with the net spin free. The atoms were held in that search, so it can miss a state that is lower only once they have moved. For the states that count it found none more than 0.03 eV lower.", "With r²SCAN, VASP also relaxed the states that are stable or nearly so in a larger supercell, of 144 atoms whose images lie 12.7 Å apart, and corrected them likewise. That changed their energies by −0.27 eV at +3, −0.11 eV at +2, −0.06 eV at +1 and −0.12 eV at 0. HSE06 wasn't run in that cell, and its energies at those charges are given the same changes. A still larger cell might move a level by up to as much again, either way. Any other charge takes the change of the nearest one that was repeated without a trapped carrier. Where its own hole is spread and not trapped, that state takes the change of the one without it.", "As the Fermi level rises through the gap, the defect's charge goes from +3 to +2, then +1, then 0. (+3/+2) lies 0.17 eV above the valence-band top and 2.06 eV below the conduction-band bottom. (+2/+1) lies 0.49 eV above the valence-band top and 1.74 eV below the conduction-band bottom. (+1/0) lies 0.93 eV above the valence-band top and 1.30 eV below the conduction-band bottom. No negative state was found to be stable in the gap.", "Counting from the valence-band top, the study from r²SCAN's energies, in the same gap, has (+3/+2) at 0.32 eV; (+2/+1) at 0.68 eV; (+1/0) at 1.12 eV.", "At a charge of 0, it has 4 Si at 2.28 Å, where C had 4 Si at 1.89 Å. At a charge of +1, with one unpaired electron and 42% of the atoms' spin on one Sn and one Si, it has 4 Si at 2.30 to 2.37 Å, where C had 4 Si at 1.89 Å. At a charge of +2, with two unpaired electrons, it has 4 Si at 2.32 to 2.38 Å, where C had 4 Si at 1.89 Å. At a charge of +3, with three unpaired electrons, it has 4 Si at 2.38 Å, where C had 4 Si at 1.89 Å.", "The defect's own relaxation in HSE06 gained 0.02 eV at +4, 0.01 eV at +3, 0.01 eV at +2, 0.01 eV at +1 and 0.00 eV at 0.", "At a charge of +1 the defect can capture an electron from the conduction-band bottom, which frees 1.30 eV. The atoms then move, by 0.9 amu^½ Å in mass-weighted distance, and give 0.39 eV to phonons, so the emission peaks at 0.91 eV. Of that relaxation, 0.10 eV is the correction for the cell's size, mostly for the ions' polarisation beyond it. The motion and its forces are only those within the cell. By the forces that set off that motion, the phonons' mean energy is 81 meV, and so the Huang–Rhys factor is 4.8. That makes the band 0.42 eV wide at half its height in the cold, and 0.44 eV at 300 K. The two states' parabolas cross 0.53 eV up, which is the classical barrier to capture without light. Any error in HSE06's gap passes into these energies. Stiff modes rule the phonons' mean energy, so the Huang–Rhys factor is a lower bound. This hybrid's light, as it's calculated here, wasn't checked against measurement.", "That near the valence-band top, and at so high a charge, (+3/+2) may not lie in the gap at all, given the error of the correction for the cell's size."], "on DD-RSH-CAM": ["Our DFT code then relaxed the perfect cell and nine of the defect's structures in DD-RSH-CAM, on the same lattice. The perfect cell's atoms hardly moved. The valence-band top is the perfect cell's highest level, moved by DD-RSH-CAM's step from its k-point to the true top, and the gap of 2.4 eV is DD-RSH-CAM's by our DFT code. DD-RSH-CAM's share of exact exchange falls from 100% at short range to 15% at long range, which is the inverse of the crystal's electronic permittivity, and is half way between at 0.3 Å.", "At each structure's end our DFT code searched for a lower electronic state, with the net spin free. The atoms were held in that search, so it can miss a state that is lower only once they have moved. For the states that count it found none more than 0.03 eV lower.", "With r²SCAN, VASP also relaxed the states that are stable or nearly so in a larger supercell, of 144 atoms whose images lie 12.7 Å apart, and corrected them likewise. That changed their energies by −0.27 eV at +3, −0.11 eV at +2, −0.06 eV at +1 and −0.12 eV at 0. DD-RSH-CAM wasn't run in that cell, and its energies at those charges are given the same changes. A still larger cell might move a level by up to as much again, either way. Any other charge takes the change of the nearest one that was repeated without a trapped carrier. Where its own hole is spread and not trapped, that state takes the change of the one without it.", "As the Fermi level rises through the gap, the defect's charge goes from +3 to +2, then +1, then 0. (+3/+2) lies 0.34 eV above the valence-band top and 2.10 eV below the conduction-band bottom. (+2/+1) lies 0.66 eV above the valence-band top and 1.78 eV below the conduction-band bottom. (+1/0) lies 1.11 eV above the valence-band top and 1.34 eV below the conduction-band bottom. No negative state was found to be stable in the gap.", "Counting from the valence-band top, the study from r²SCAN's energies, in HSE06's gap of 2.2 eV, has (+3/+2) at 0.32 eV; (+2/+1) at 0.68 eV; (+1/0) at 1.12 eV. That puts (+3/+2) 1.91 eV, (+2/+1) 1.55 eV and (+1/0) 1.11 eV below HSE06's conduction-band bottom.", "At a charge of 0, it has 4 Si at 2.30 Å, where C had 4 Si at 1.89 Å. At a charge of +1, with one unpaired electron and 42% of the atoms' spin on one Sn and one Si, it has 4 Si at 2.30 to 2.38 Å, where C had 4 Si at 1.89 Å. At a charge of +2, with two unpaired electrons, it has 4 Si at 2.33 to 2.38 Å, where C had 4 Si at 1.89 Å. At a charge of +3, with three unpaired electrons, it has 4 Si at 2.39 Å, where C had 4 Si at 1.89 Å.", "The defect's own relaxation in DD-RSH-CAM gained 0.03 eV at +4, 0.01 eV at +3, 0.01 eV at +2, 0.01 eV at +1 and 0.00 eV at 0.", "At a charge of +1 the defect can capture an electron from the conduction-band bottom, which frees 1.34 eV. The atoms then move, by 0.9 amu^½ Å in mass-weighted distance, and give 0.38 eV to phonons, so the emission peaks at 0.96 eV. Of that relaxation, 0.10 eV is the correction for the cell's size, mostly for the ions' polarisation beyond it. The motion and its forces are only those within the cell. By the forces that set off that motion, the phonons' mean energy is 81 meV, and so the Huang–Rhys factor is 4.7. That makes the band 0.41 eV wide at half its height in the cold, and 0.43 eV at 300 K. The two states' parabolas cross 0.61 eV up, which is the classical barrier to capture without light. Any error in DD-RSH-CAM's gap passes into these energies. Stiff modes rule the phonons' mean energy, so the Huang–Rhys factor is a lower bound. This hybrid's light, as it's calculated here, wasn't checked against measurement."]}, "run_times": ["HSE06 single point, with a search for lower states, in our DFT code (72 atoms): 85 s on 8 vCPUs (AMD EPYC).", "HSE06 relaxation, with a search for lower states, in our DFT code (72 atoms): 34 s on 8 vCPUs (AMD EPYC).", "HSE06 band edges of the host in our DFT code (2 atoms): 5 s on 16 vCPUs (AMD EPYC).", "HSE06 relaxation, with a search for lower states, in our DFT code, 9 runs (72 atoms): 12 to 21 s each on one H200.", "DD-RSH-CAM single point, with a search for lower states, in our DFT code (72 atoms): 107 s on 8 vCPUs (AMD EPYC).", "DD-RSH-CAM relaxation, with a search for lower states, in our DFT code (72 atoms): 48 s on 8 vCPUs (AMD EPYC).", "DD-RSH-CAM band edges of the host in our DFT code (2 atoms): 7 s on 16 vCPUs (AMD EPYC).", "DD-RSH-CAM relaxation, with a search for lower states, in our DFT code, 9 runs (72 atoms): 17 to 32 s each on one H200.", "HSE06 single point, with a search for lower states, in our DFT code (72 atoms): 11 s on one H200.", "DD-RSH-CAM single point, with a search for lower states, in our DFT code (72 atoms): 16 s on one H200.", "HSE06 single point of a reference in our DFT code, 2 runs (2 to 4 atoms): 16 to 28 s each on 8 vCPUs (AMD EPYC, Intel Xeon).", "r²SCAN single point, with a search for lower states, in our DFT code, 5 runs (72 atoms): 36 to 102 s each on 8 vCPUs (AMD EPYC, Intel Xeon).", "r²SCAN single point of a reference in our DFT code, 2 runs (2 to 4 atoms): 3 to 4 s each on 8 vCPUs (AMD EPYC).", "G₀W₀ of the host in our DFT code (2 atoms): 5 s on 16 vCPUs (AMD EPYC).", "G₀W₀ of a doped supercell in our DFT code (72 atoms): 18 s on 16 vCPUs (AMD EPYC)."]}